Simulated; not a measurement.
{"formula": "LiAsF6", "space_group": "R-3", "property": "point defect", "of": {"defect": "interstitial As"}, "method": {"name": "r²SCAN supercell at one k-point, searched from several starting structures in PBEsol, corrected for its size, and set against HSE06's band edges", "program": "VASP 6.6.1, with our DFT code for the band edges and the permittivity, and pydefect 0.10.1 for the correction"}, "notes": ["Charges from +3 to +1 were calculated, in a supercell of 64 atoms whose images lie 9.9 Å apart. There, at one mean-value k-point, away from Γ, VASP relaxed twelve defect structures with PBEsol, and then, with r²SCAN, the best at each charge that the defect held. A relaxation stops, often at its first step in the second functional, once it is predicted to gain under 4 meV more in the first or 8 meV in the second, and that gain is counted. One that runs out of steps may have up to 50 meV left. The size correction (after Kumagai and Oba) uses a static permittivity of 4.9 to 5.4 by axis.", "The remaining notes are on the crystal's structure and ground state.", "The gap of a halide in r²SCAN is typically 25 to 35% too narrow, by our tests."], "caution": "Some of these results are doubtful; see the notes after them.", "structure": {"cell": {"a": 4.943, "c": 13.069}, "sites": [["Li", "3a", 0, 0, 0], ["As", "3b", 0, 0, 0.5], ["F", "18f", 0.0289, 0.4009, 0.2435]], "relaxed_in": "r²SCAN", "starting_structure": "a calculated one from the Materials Project"}, "values": {"host_band_gap_eV": 8.38, "stable_charges": [1], "further_charges_may_be_stable": true, "transition_levels": [], "formation_energy_with_fermi_level_at_valence_band_top_eV": {"+1": -2.65}, "formation_energy_with_fermi_level_in_mid_gap_eV": 1.53, "growth_for_these_energies": {"favours_the_defect": "most", "chemical_potentials_from_elements_at_0_K_eV": {"As": -1.17}, "in_equilibrium_with": ["solid LiF from the Materials Project", "solid AsF₃ from the Materials Project"]}, "opposite_growth": {"chemical_potentials_from_elements_at_0_K_eV": {"As": -8.91}, "in_equilibrium_with": ["F₂ gas at 1000 K and 1 bar", "solid LiF from the Materials Project"], "adds_to_formation_energy_eV": 7.75}}, "ground_state": {"method": "r²SCAN", "program": "our DFT code", "energy_above_hull_meV_per_atom": 0, "magnetic_order": "none"}, "repeats": [{"of": "the study of a defect", "report": ["With r²SCAN, our DFT code recomputed the charge states that are stable or nearly so, on VASP's structures, with its own PAW files and elemental energies. The conditions of growth, the permittivity and HSE06's shift of the band edges weren't recomputed. Our DFT code's orbitals weren't examined, so VASP's runs decide which states count, and which of them move with a band edge. VASP's values are in brackets. Counting from the valence-band top, it has (+3/+1) at 2.79 eV (2.72 eV); (+1/0) not settled (not settled). The defect's formation energy in mid-gap is 1.52 eV (1.53 eV), and its cost there from its element is 0.35 eV (0.37 eV), and its emission peaks at 2.40 eV (2.49 eV). The band is 0.96 eV wide (0.97 eV) at 300 K, but that keeps the phonons' energy from VASP's forces. The light is that of the transition that was picked from VASP's levels, and its relaxation is 2.75 eV (2.77 eV).", "The light's figures are only for information in both codes.", "The repeat doesn't remove any doubt that the notes give."], "run_times": {"this_calculation": ["Our DFT code, r²SCAN single point, 5 runs (1 k-point): from 19 s (65 atoms, charged cell) to 48 s (65 atoms, spin-polarised, charged cell) on 4 vCPUs (Intel Xeon), summing to 2.6 min.", "pydefect, finite-size charge corrections, 4 runs: 2 s each on 4 vCPUs (AMD EPYC), summing to 8 s.", "Our DFT code, r²SCAN single point with band energies (8 atoms, 6×6×6 k-mesh, bands at 26 k-points): 11 s on 4 vCPUs (Intel Xeon).", "Together these used 12 vCPU-minutes."]}}], "notes_on_the_results": {"notes": ["Aligned by the mean electrostatic potential, HSE06's valence-band top lies 1.18 eV below r²SCAN's, and its conduction-band bottom 0.56 eV above r²SCAN's, whose gap is 6.64 eV with the supercell's settings. Unless it is said below, a deep level stays put while those edges move, so its depth changes by that edge's shift.", "It isn't known whether the defect can turn negative.", "At a charge of +3, it has 3 F at 1.86 Å, and one Li atom has moved 2.0 Å away from it. At a charge of +1, it has 3 F at 1.80 Å.", "From its element at 0 K, whatever else that would form, it costs 1.16 eV less.", "The following capture's numbers are only for information, and aren't settled, since the energy of one of its two charges isn't. At a charge of +3 the defect can capture an electron from the conduction-band bottom, which frees 5.26 eV. The atoms then rearrange, by 33.2 amu^½ Å in mass-weighted distance, and give 2.77 eV to phonons, so the emission peaks at 2.49 eV. Of that relaxation, 0.54 eV is the correction for the cell's size, mostly for the ions' polarisation beyond it. The motion and its forces are only those within the cell. An atom moves by 1.5 Å or more, so that distance is too long if a like site lies nearer. By the forces that set off that motion, the phonons' mean energy is 38 meV, and so the Huang–Rhys factor is 73. That makes the band 0.76 eV wide at half its height in the cold, and 0.97 eV at 300 K. The two states' parabolas cross 0.56 eV up, which is the classical barrier to capture without light. Any error in HSE06's gap passes into these energies. This capture is at the level (+3/+2), 3.11 eV above the valence-band top and 5.26 eV below the conduction-band bottom. That isn't among the levels above, since the state at a charge of +2 misses being stable by 0.40 eV where it comes nearest. In that state, with one unpaired electron and 37% of the atoms' spin on one As, it has 6 F at 1.86 to 2.26 Å.", "The search stops at a charge of +3, though the defect has more electrons to lose. So a level may be missing, and the formation energy too high where the Fermi level is low.", "These further numbers aren't settled. With a calculated band mass of 1.2 free-electron masses, a hydrogen-like model would bind the electron at a charge of 0 by roughly 0.64 eV, though it doesn't hold for so tight an orbit.", "At a charge of +3, but for the move of the valence-band top to HSE06's, holes are bound hardly more deeply than in the perfect crystal, if at all, and may lie on the host. So that charge isn't counted. Whether a charge more positive than +1 is stable isn't known, since that turns on an energy that this method can't give. No charge more negative than +1 was calculated. The defect may rearrange again to take more carriers, so which of those are stable isn't known.", "These numbers aren't settled, and are only for information. With the Fermi level at the valence-band top, the formation energy came out at −8.09 eV at a charge of +3, −4.98 eV at +2 and 5.47 eV or less at 0. A bound isn't a run's energy, but that of the next charge with a weakly bound carrier added. Counted from the valence-band top, the runs put the level (+3/+1) at 2.72 eV.", "F₂ is taken as no richer than at 1000 K and 1 bar, and all else is at 0 K. With the Fermi level less than 2.65 eV above the valence-band top its energy is below zero, so it would form until it had pushed the Fermi level back.", "Each charge's spin was chosen at a k-point that splits degenerate levels, and in PBEsol unless another came close there, so a higher one may be the true one. Only its likeliest places were calculated, so a lower one may have been missed. At a charge of +3 it has pushed one Li so far that it may have taken that atom's site, and left that atom as the interstitial. The two may then cost less apart. Only the nearest neighbours are listed, so longer bonds may be left out. HSE06 often makes so wide a gap too narrow, by a few tenths of an eV or, in the widest, by over 2 eV, so levels may lie further from one edge or both than is given, and one just inside the true gap may be missed. The edges' error also passes into the formation energies of charged states, and of those with a shallow or localised carrier."], "on_the_method": {"known_error": "This sort of defect wasn't checked systematically, but donors' levels deeper than 0.1 eV were 0.4 eV from measured ones on average, and anion vacancies' 0.6 eV; formation energies were 0.5 eV off for Schottky and Frenkel pairs, nearly all in halides, and a like calculation of neutral oxygen vacancies was 0.8 eV off."}}, "run_times": {"this_property": ["Our DFT code, r²SCAN single point (8 atoms, 100 k-points): 5 s on 4 vCPUs (Intel Xeon).", "Our DFT code, HSE06 single point with band energies (8 atoms, 4×4×4 k-mesh, bands at 2 k-points): 12 s on 16 vCPUs (Intel Xeon).", "Our DFT code, r²SCAN single point with band energies (8 atoms, 6×6×6 k-mesh, bands at 4 k-points): 7 s on 4 vCPUs (Intel Xeon).", "Our DFT code, r²SCAN DFPT Γ-point phonons, permittivity and Born charges with their ground state (8 atoms, 100 k-points, further k-points of its own for the field's response): 9 s on 16 vCPUs (AMD EPYC).", "pydefect, finite-size charge corrections, 17 runs: 2 to 3 s each on 4 vCPUs (AMD EPYC), summing to 48 s.", "Its runs, timed or not, include those on the perfect crystal, and any on an element, but not those behind its hull of competing phases."]}}